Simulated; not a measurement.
{"formula": "Ba2Cu2Cm2Ti2O11", "space_group": "P4/mmm", "property": "electric field gradients and quadrupole couplings", "method": {"name": "r²SCAN+U (U = 3 eV on Cu and 1.4 eV on Ti)", "program": "dft", "known_error": "In our tests on 74 crystals, none a known magnet or with a U, 83 quadrupole couplings lay typically 10% from the measured ones, but small ones can be far off, and in four salts with nearly degenerate d orbitals Fe's Mössbauer splittings were mostly 1.6 to 3 times too large."}, "notes": ["The gradients are for atoms at rest. Vzz is the tensor's principal value of largest size. A coupling is the size of eQVzz/h, for the isotope's tabulated quadrupole moment Q (Stone, IAEA, INDC(NDS)-0833, 2021). A site's number counts its element's sites in the structure's order.", "Spin–orbit coupling is left out, which can move the gradients at and beside Cm. In our tests it moved some heavy elements' by next to nothing, and Bi's in Bi₂Se₃ by over half.", "The gradients are those of the magnetic state, whose order, uneven filling of the orbitals or slight distortion can give a site a gradient or an asymmetry that the structure's symmetry forbids. Where it makes a site's atoms differ, the largest is given. An NQR line leaves out the hyperfine field of that order, which would split it.", "The remaining notes are on the crystal's structure and ground state.", "Nearly all the compounds of Cm from which the hull is built are copies of like elements' compounds, so a missing competing phase is likelier than usual.", "In our tests on ten oxides and oxychlorides of divalent Cu, the gap in r²SCAN with a U missed measured ones by 0.4 eV on average, and was from 1.0 too narrow to 0.4 too wide.", "With spin–orbit coupling a gap in r²SCAN+U is usually too narrow, so it needn't be nearer the real one than the gap without.", "r²SCAN+U can choose the wrong magnetic order, or give one to a crystal that really has none."], "caution": "Some of these results are doubtful; see the notes after them.", "structure": {"cell": {"a": 3.909, "c": 15.79}, "sites": [["Ba", "2g", 0, 0, 0.2674], ["Cu", "2h", 0.5, 0.5, 0.3926], ["Cm", "1a", 0, 0, 0], ["Cm", "1b", 0, 0, 0.5], ["Ti", "2h", 0.5, 0.5, 0.1262], ["O", "1c", 0.5, 0.5, 0], ["O", "2h", 0.5, 0.5, 0.2433], ["O", "4i", 0, 0.5, 0.113], ["O", "4i", 0, 0.5, 0.4044]], "relaxed_in": "r²SCAN+U (U = 3 eV on Cu and 1.4 eV on Ti)", "starting_structure": "a guess, made by putting other elements into another crystal's structure, with its cell estimated from like compounds, by learned potentials and a fit to DFT's volumes"}, "values": {"sites": {"Ba": {"Vzz_1e21_V_per_m2": 4.8, "asymmetry": 0.0, "isotope": "137Ba", "quadrupole_coupling_size_MHz": 27.4, "highest_NQR_line_MHz": 13.7}, "Cu": {"Vzz_1e21_V_per_m2": -10.8, "asymmetry": 0.01, "Vzz_axis": "along c", "isotope": "63Cu", "quadrupole_coupling_size_MHz": 57.4, "highest_NQR_line_MHz": 28.7}, "Cm1": {"Vzz_1e21_V_per_m2": null}, "Cm2": {"Vzz_1e21_V_per_m2": null}, "Ti": {"Vzz_1e21_V_per_m2": -4.22, "asymmetry": 0.0, "isotope": "49Ti", "quadrupole_coupling_size_MHz": 25.2, "highest_NQR_line_MHz": 5.4}, "O1": {"Vzz_1e21_V_per_m2": 0.152, "asymmetry": 0.0, "isotope": "17O", "quadrupole_coupling_size_MHz": 0.094, "highest_NQR_line_MHz": 0.028}, "O2": {"Vzz_1e21_V_per_m2": 0.41, "asymmetry": 0.0, "isotope": "17O", "quadrupole_coupling_size_MHz": 0.255, "highest_NQR_line_MHz": 0.077}, "O3": {"Vzz_1e21_V_per_m2": -1.48, "asymmetry": 0.77, "isotope": "17O", "quadrupole_coupling_size_MHz": 0.915, "highest_NQR_line_MHz": 0.251}, "O4": {"Vzz_1e21_V_per_m2": 9.96, "asymmetry": 0.27, "isotope": "17O", "quadrupole_coupling_size_MHz": 6.16, "highest_NQR_line_MHz": 1.82}}}, "ground_state": {"method": "r²SCAN+U", "program": "dft", "energy_above_hull_meV_per_atom": 11, "magnetic_order": "antiferromagnetic"}, "notes_on_the_results": {"notes": ["In 10²¹ V/m², Vzz comes out as −1.29 (asymmetry 0.00) at Cm1 and −17.1 (asymmetry 0.00) at Cm2. That isn't given as a value, since the f shell may be partly filled, and this calculation can't be relied on for which of its orbitals are filled.", "By Löwdin's projections, Cu's d orbitals hold 9.33 electrons, and dxy + dx²−y² − (dxz + dyz)/2 − dz² is −0.55, with z along the axis of Vzz. These counts move charge from anions to cations, so they compare only between sites with like neighbours, and to about 0.03 electron. A positive imbalance makes Vzz more positive, but uneven p orbitals, which aren't counted, often outweigh it.", "The remaining notes are on the crystal's structure and ground state.", "The electrons with a U may settle in several states, and this is the lowest that a search found in this cell.", "The ground state's band edges weren't searched for again with spin–orbit coupling, so its gap with that may be too wide."]}, "run_times": {"this_property": ["r²SCAN+U single point with electric field gradients (38 atoms, 100 k-points, spin-polarised): 3.3 min on 16 vCPUs (Intel Xeon).", "r²SCAN+U single point (38 atoms, 100 k-points, spin-polarised): 4.5 min on 16 vCPUs (Intel Xeon).", "Together these used 2.1 vCPU-hours."]}}